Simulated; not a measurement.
{"what": "Modifying a surface, as before an etch: S replaced by F, on a monolayer of MoS₂", "coverage": "16 exchanges in the cell, which is 11.5 per nm², or 1 for each (1×1) cell of the unreconstructed face", "series": "The coverage changes, through 2, 4, 8, 12 and 16 in the cell.", "method": "Plane-wave PAW DFT in our DFT code, with a smooth cutoff centred on 570 eV, a Γ-centred 3×3 mesh, a dipole correction, and Gaussian smearing of 0.02 eV, extrapolated to zero. Slabs and gases were relaxed in r²SCAN+rVV10. RPBE, rev-vdW-DF2 and HSE06 are single points on the r²SCAN+rVV10 structures and lattice, and of those only rev-vdW-DF2 has dispersion. The cell keeps the untreated lattice, so a modified layer can be strained. Energies have no zero-point, thermal or spin–orbit terms, and none is a barrier. Each slab's energy had a search for lower electronic states, spin-polarised ones included (a lighter one in HSE06). Each gas is the lowest of a few shapes, in each functional's own lowest spin, which needn't be the measured ground state.", "starting_surface": "Mo₁₆S₃₂, over 139.5 Å². The sheet has the bulk crystal's lattice, and its lowest plane of atoms is held.", "search": "Basin hopping with short anneals, on the learned potentials PET-MAD-XS and PET-MAD-S (1.6), which have no spin, tried 65,128 structures, with the added atoms on the surface, in its bonds and beneath it. The lowest structures with other added elements were also tried here, first on a learned potential. The surface's own atoms could move, but none was added or lost beyond the exchange, which fixes only the net composition. A structure didn't count if a molecule had come off, if two like added atoms had bonded, if one lay among the held atoms, or if it stood over 6 Å above the starting top. DFT calculated 16 of them and relaxed 16, with PET-MAD-S choosing the optimiser's steps. DFT ranked them without spin, apart from the few that had a search for lower states, and then tried 8 of the others again with spin. The lowest in this cell needn't be the real surface's form, nor one that it can reach.", "known_errors": "This surface's values haven't been checked against measurements. On elemental metals, r²SCAN+rVV10 overbound 14 measured adatoms by a mean 12% of their bonds (0.41 eV), and RPBE erred by 5%. Against nine measured enthalpies of reactions among main-group gases, the bare electronic energies were off by a mean 2% (0.16 eV) in r²SCAN+rVV10, 8% in RPBE, 5% in rev-vdW-DF2 and 2% in HSE06. Against four of tungsten's fluorides, which also lack spin–orbit coupling, r²SCAN+rVV10 overbound by a mean 7% (0.9 eV). Removal energies haven't been checked against measurements, and aren't etch rates. They can jump by several eV between coverages, with how well the hole heals. Of about 1,600 whose remaining atoms another calculation also reached, a fifth were over 10% lower with the rest in its lowest known form. RPBE's removal energies can be far below the others'. In one test each on Si, TiN and HfO₂, relaxing the slabs in RPBE at its own volume raised them by 1, 5 and 19% (up to 0.65 eV), which closed under a fifth of that difference. A second search, twice as hard and from another seed, ended over 0.05 eV a cell above or below the first in 3 of 78 plain overlayers, and in 33 of 76 rebuilt layers. Those 33 differed by a median 3% of the mean reaction energy (0.04 eV), and four by over 10%. On the same structures and one k-point, VASP differed from our DFT code by a mean 0.7% in both 173 reaction energies (0.01 eV) and 100 removal energies (0.03 eV).", "lowest_structure_in_r²SCAN+rVV10": "The added atoms lie on the surface, and break none of its back bonds. Its top atoms all lie about 1.7 Å to the side of the S atoms' starting places, and its shortest Mo–Mo distance is 2.70 Å, against 3.17 at first, so this is another phase of the sheet.", "reaction_energies_eV (negative is downhill)": [{"reaction": "S(surface) + HF(g) + 1/2 H₂(g) → F(surface) + H₂S(g)", "mean_from_the_starting_surface": {"r²SCAN+rVV10": 1.41, "RPBE": 1.36, "rev-vdW-DF2": 1.58, "HSE06": 1.47}, "methods_on_its_sign": "they agree", "mean_from_12_to_16_in_the_cell": {"r²SCAN+rVV10": 1.62, "RPBE": 1.42, "rev-vdW-DF2": 1.58, "HSE06": 1.59}}, {"reaction": "S(surface) + 1/2 F₂(g) → F(surface) + 1/2 S₂(g)", "mean_from_the_starting_surface": {"r²SCAN+rVV10": -0.59, "RPBE": -0.57, "rev-vdW-DF2": -0.36, "HSE06": -0.49}, "methods_on_its_sign": "they agree"}], "taking_off_an_atom": {"about": "The energy to take one atom of the surface into the gas, alone or with ligands from within 5 Å. PET-MAD-S ranked up to 12 unlike atoms that have enough within that reach, mostly with only their own and the nearest others, and DFT relaxed what the easiest of those left behind. That had no further search, so each value is an upper bound on its reaction's energy in this cell. A lone atom was taken from a modified site. Bonds and moves are net changes, since a like atom can drop into the hole. Only these products were tried.", "from_the_starting_surface": [{"leaves_as": "S(g)", "its_unpaired_electrons_in_r²SCAN+rVV10": 2, "energy_eV": {"r²SCAN+rVV10": 6.11, "RPBE": 5.17, "rev-vdW-DF2": 6.06, "HSE06": 5.93}, "methods_on_the_sign": "they agree", "bonds_cut": {"Mo–S": 3}, "atoms_tried": 1, "largest_move_of_the_rest_Å": 0.07}]}, "the_modified_layer": {"about": "All in r²SCAN+rVV10, as means over each group. For the surface's own atoms, two numbers are the values before and after the modification. Bonds are judged by distance. A back bond joins two of the starting surface's atoms, other than H and terminal groups, and counts as broken once it's 25% longer or another atom has gone into it. ICOHP (more negative for a stronger covalent bond, and not a bond energy) and the bond order ICOBI come from our DFT code's own, still provisional projection, and compare only between bonds of the same elements. Bader's charges are left out where their basins are in doubt. Löwdin's depend on the projection, and show only trends.", "added_atoms": [{"atoms": "16 F, bonded to 3 Mo", "height_over_those_Å": 1.25, "Bader_charge_e": -0.74, "Löwdin_charge_e": -0.51, "F–Mo": {"length_Å": 2.247, "range_Å": [2.2, 2.29], "ICOHP_eV": -1.88, "ICOBI": 0.22}}], "lowest_and_highest_added_atom_over_the_starting_top_Å": [-0.58, -0.04], "mean_distance_to_the_nearest_like_added_atom_Å": {"F": 3.01}, "the_surface's_atoms": [{"atoms": "16 Mo, bonded to 3 F of the added atoms", "rise_Å": -0.03, "Bader_charge_e": [1.33, 1.38], "change_of_Löwdin_charge_e": 0.26, "size_of_the_Hirshfeld_moment_μB": [0, 0.52], "back_bonds_an_atom": {"before": 6.0, "kept": 3.0, "lost_in_the_exchange": 3.0}, "kept_back_bonds": {"to": "S", "length_Å": [2.403, 2.397], "ICOHP_eV": [-3.46, -3.66], "ICOBI": [0.652, 0.737]}}], "broken_back_bonds_in_the_cell": 0, "the_cell's_net_and_summed_absolute_moments_μB": {"after": [0.0, 8.5]}}, "levels_eV": {"about": "The edges are the highest filled and lowest empty levels on the mesh, from the vacuum over the top face.", "edges": {"r²SCAN+rVV10": {"before": {"whole_slab": [-6.16, -4.4]}, "after": {"whole_slab": [-5.28, -4.22]}}, "HSE06": {"before": {"whole_slab": [-6.38, -4.23]}, "after": {"whole_slab": [-5.78, -3.9]}}}, "rise_of_the_vacuum_level_over_the_held_atoms'_potential": {"r²SCAN+rVV10": -0.52, "RPBE": -0.49, "rev-vdW-DF2": -0.42, "HSE06": -0.5}}, "other_structures": {"others_that_r²SCAN+rVV10_relaxed_to_within_0.01_to_0.2_eV_a_cell": 7}, "structure": {"about": "Relaxed in r²SCAN+rVV10, in Cartesian Å, and without its 0 deepest atoms.", "cell": [[12.693, 0.0, 0.0], [-6.346, 10.992, 0.0], [0.0, 0.0, 23.0]], "added": ["F 6.30 7.28 5.09", "F -0.06 7.32 5.09", "F 9.48 1.79 5.08", "F 3.11 1.82 5.08", "F 1.81 9.96 4.88", "F -3.17 7.58 4.88", "F 4.98 4.46 4.88", "F 0.01 2.08 4.87", "F 3.12 7.33 4.65", "F 6.30 1.84 4.65", "F -1.61 4.54 4.65", "F -4.78 10.04 4.65", "F 7.96 4.62 4.54", "F -1.54 10.09 4.54", "F 4.79 10.12 4.54", "F 1.64 4.58 4.54"], "others": ["Mo -3.11 5.79 3.56", "Mo 0.29 10.90 3.56", "Mo 3.46 5.41 3.56", "Mo 0.07 0.29 3.56", "Mo 1.33 8.20 3.54", "Mo 7.76 8.05 3.54", "Mo 4.50 2.70 3.54", "Mo 10.94 2.55 3.54", "Mo 8.13 2.57 3.53", "Mo 4.96 8.07 3.53", "Mo -0.05 5.76 3.53", "Mo 3.12 0.26 3.52", "Mo 6.28 5.71 3.52", "Mo -1.44 8.08 3.52", "Mo 9.45 0.21 3.52", "Mo 1.73 2.59 3.51", "S 7.93 6.41 2.01", "S 7.93 0.92 2.01", "S 6.35 3.67 2.01", "S 4.76 6.41 2.01", "S 9.52 3.67 2.01", "S -1.59 6.41 2.01", "S 0.00 9.16 2.01", "S 3.17 9.16 2.01", "S 1.59 6.41 2.01", "S -3.17 9.16 2.01", "S 6.35 9.16 2.01", "S 3.17 3.67 2.01", "S 4.76 0.92 2.01", "S 11.10 0.92 2.01", "S 0.00 3.67 2.01", "S 1.59 0.92 2.00"]}, "run_times": ["r²SCAN+rVV10 relaxation of the starting surface in our DFT code, with other functionals' single points (48 atoms): 445 s on 16 vCPUs (AMD EPYC).", "r²SCAN+rVV10 relaxations of a gas in our DFT code, with other functionals' single points, 7 runs (1 to 7 atoms): 29 to 1,851 s each on 8 vCPUs (AMD EPYC).", "relaxations with the treatment undone, on the learned potential PET-MAD-S (1.6): 40 s on 16 vCPUs (Intel Xeon 6975P-C).", "r²SCAN+rVV10 relaxations of the surfaces that products leave behind, in our DFT code, with other functionals' single points, 2 runs (41 to 47 atoms): 593 to 10,490 s each on 16 vCPUs (AMD EPYC).", "HSE06 single points in our DFT code, from r²SCAN+rVV10's states (47 atoms): 60 s on one H100.", "basin hopping on the learned potentials PET-MAD-XS and PET-MAD-S (1.6), 2 runs (48 atoms): 1,944 to 2,219 s each on 16 vCPUs (AMD EPYC).", "r²SCAN+rVV10 relaxations of a coverage's candidates in our DFT code, with other functionals' single points, 2 runs (48 atoms): 9,276 to 12,326 s each on 16 vCPUs (AMD EPYC, Intel Xeon 6975P-C).", "relaxations with a learned potential, and not DFT (48 atoms): 1 s on one shared H100.", "HSE06 single points in our DFT code, from r²SCAN+rVV10's states (41 atoms): 2,959 s on 32 vCPUs (Intel Xeon)."]}